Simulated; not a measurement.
{"formula": "Na3IO4", "space_group": "Pmn2_1", "property": "spin–orbit splittings at the band edges", "method": {"name": "r²SCAN with spin–orbit coupling", "program": "dft", "known_error": "In our tests on 11 semiconductors with no atom heavier than tellurium, r²SCAN's split-off energies were typically 5% under the measured ones (in Carrier and Wei, arXiv:cond-mat/0403409), while its gaps are usually too narrow, and its spin splittings have had only one test against measurement (Sakano et al., arXiv:1205.3005)."}, "notes": ["The bands, and so the gap, were made self-consistent with spin–orbit coupling, with no atom moved.", "Coordinates of k are in the reciprocal axes of the conventional cell.", "The remaining notes are on the crystal's structure and ground state.", "The gap in r²SCAN is typically 20 to 30% too narrow, by our tests."], "structure": {"cell": {"a": 9.038, "b": 4.885, "c": 4.894}, "sites": [["Na", "2a", 0, 0.24, 0], ["Na", "4b", 0.2499, 0.2508, 0.4964], ["I", "2a", 0, 0.7584, 0.4851], ["O", "2a", 0, 0.1376, 0.5106], ["O", "2a", 0, 0.7265, 0.107], ["O", "4b", 0.2176, 0.7538, 0.4896]], "relaxed_in": "r²SCAN", "starting_structure": "a calculated one from the Alexandria database"}, "values": {"r²SCAN_gap_without_the_coupling_eV": 2.39, "r²SCAN_gap_with_the_coupling_eV": 2.36, "valence_top_at": "near k = (0, 0.46, 0.46)", "conduction_bottom_at": "near k = (0, 0.48, 0.48)", "valence_spin_splitting_meV": 13, "conduction_spin_splitting_meV": 23}, "ground_state": {"method": "r²SCAN", "program": "dft", "energy_above_hull_meV_per_atom": 54, "magnetic_order": "none"}, "notes_on_the_results": {"notes": ["Without the coupling, neither edge is a threefold level that lies clear of the other bands, so no split-off energy is given.", "Spins at the valence edge: the band's two branches lie 13 meV apart. The edge lies 0.076 Å⁻¹ from the zone-boundary point k = (0, 0.5, 0.5), where time reversal makes them meet, and 11 meV higher than the band there. At that point the level is fourfold, or nearly, so no one linear coefficient describes it. In the directions that were tried, a step of 0.004 Å⁻¹ parts the two levels nearest the gap as an α of up to 0.08 eV Å would, which doesn't count.", "Spins at the conduction edge: the band's two branches lie 23 meV apart. The edge lies 0.038 Å⁻¹ from the zone-boundary point k = (0, 0.5, 0.5), where time reversal makes them meet, and 14 meV lower than the band there. At that point the level is fourfold, or nearly, so no one linear coefficient describes it. In the directions that were tried, a step of 0.004 Å⁻¹ parts the two levels nearest the gap as an α of up to 0.31 eV Å would, which doesn't count."]}, "run_times": {"this_property": ["r²SCAN+SOC single point with band energies (16 atoms, 48 k-points, with a search for the band edges over many further k-points): 40 s on 16 vCPUs (Intel Xeon)."]}}